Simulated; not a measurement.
{"formula": "ScHfPt4Ga2", "space_group": "P-6m2", "property": "electric field gradients and quadrupole couplings", "method": {"name": "r²SCAN", "program": "dft", "known_error": "These runs use's own PAW data, which differ from the ground state's."}, "notes": ["The gradients are for atoms at rest. Vzz is the tensor's principal value of largest size. A coupling is the size of eQVzz/h, for the isotope's tabulated quadrupole moment Q (Stone, IAEA, INDC(NDS)-0833, 2021). A site's number counts its element's sites in the structure's order.", "Spin–orbit coupling is left out, which can move the gradients at and beside Hf and Pt. In our tests it moved some heavy elements' by next to nothing, and Bi's in Bi₂Se₃ by over half."], "caution": "Some of these results are doubtful; see the notes after them.", "structure": {"cell": {"a": 4.264, "c": 8.654}, "sites": [["Sc", "1a", 0, 0, 0], ["Hf", "1d", "1/3", "2/3", 0.5], ["Pt", "2g", 0, 0, 0.3415], ["Pt", "2h", "1/3", "2/3", 0.1642], ["Ga", "2i", "2/3", "1/3", 0.2394]], "relaxed_in": "r²SCAN", "starting_structure": "a calculated one from the Open Quantum Materials Database"}, "values": {"sites": {"Sc": {"Vzz_1e21_V_per_m2": -2.41, "asymmetry": 0.0, "isotope": "45Sc", "quadrupole_coupling_size_MHz": 12.8, "highest_NQR_line_MHz": 2.74}, "Hf": {"Vzz_1e21_V_per_m2": -12.7, "asymmetry": 0.0, "isotope": "177Hf", "quadrupole_coupling_size_MHz": 1033, "highest_NQR_line_MHz": 221}, "Pt1": {"Vzz_1e21_V_per_m2": -20.3, "asymmetry": 0.0, "Vzz_axis": "along c (towards a neighbouring Pt)"}, "Pt2": {"Vzz_1e21_V_per_m2": -12.5, "asymmetry": 0.0, "Vzz_axis": "along c (towards a neighbouring Pt)"}, "Ga": {"Vzz_1e21_V_per_m2": 10.7, "asymmetry": 0.0, "isotope": "69Ga", "quadrupole_coupling_size_MHz": 44.4, "highest_NQR_line_MHz": 22.2}}}, "ground_state": {"method": "r²SCAN", "program": "dft", "energy_above_hull_meV_per_atom": 11, "magnetic_order": "none"}, "notes_on_the_results": {"notes": ["By Löwdin's projections in the DFT code, Pt1's d orbitals hold 8.96 electrons, and dxy + dx²−y² − (dxz + dyz)/2 − dz² is −0.06, with z along the axis of Vzz; Pt2's d orbitals hold 9.00 electrons, and dxy + dx²−y² − (dxz + dyz)/2 − dz² is −0.07, with z along the axis of Vzz. These counts move charge from anions to cations, so they compare only between sites with like neighbours, and to about 0.03 electron. A positive imbalance makes Vzz more positive, but uneven p orbitals, which aren't counted, often outweigh it.", "The gradient at Pt1 and Pt2 is what is left of large parts that cancel.", "At Sc, Hf and Ga, a coarser mesh of k-points may change the gradient by up to a quarter, or by 0.04 × 10²¹ V/m² where it is small.", "We haven't compared a gradient at Pt1 and Pt2 with measurement, so the known error doesn't cover it."]}, "run_times": {"this_property": ["r²SCAN single point with electric field gradients (8 atoms, 3,610 k-points): 71 s on 4 vCPUs (Intel Xeon).", "r²SCAN single point with electric field gradients on a coarser k-mesh as a check (8 atoms, 1,800 k-points): 1.7 min on 4 vCPUs (Intel Xeon).", "r²SCAN single point (8 atoms, 864 k-points): 20 s on 4 vCPUs (AMD EPYC).", "Together these used 13 vCPU-minutes."]}}